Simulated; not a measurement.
{"formula": "Sc6SiS5", "space_group": "C2/m", "property": "orbital make-up of the electronic states", "method": {"name": "r²SCAN, with Löwdin's projections of the states", "program": "our DFT code", "known_error": "In our tests on 61 crystals, our DFT code and VASP agreed within 0.05 eV on a centre and 1 point on a share nine times in ten, but another choice of orbitals often changes a share by 10 to 60% of itself, and typically moves a centre by 0.1 eV, or by 0.3 for an early metal's d and 0.7 for a metal's p."}, "notes": ["Our DFT code projects the states on free atoms' orbitals, made orthogonal by Löwdin's method, and our own script averages over energy, so counts and shares are approximate.", "A shell's centre is the mean energy of the middle 80% of its filled states, over all its element's atoms, and its marks are the means around their 10% and 90% points. Its count includes its share of the bonds, so a formally empty shell has one too.", "Energies are from the Fermi level, and states are counted down to −17 eV. A shell may have gaps between its marks, so its centre is a mean and needn't be a level. Weight in a distant band can pull a mark far out, and the centre too.", "Densities of states are of both spins, and are converged to about 5%, except beside narrow peaks and in dips. Those at the Fermi level are averaged over about 0.1 eV, so beside a steep edge they take in its tail.", "The rest of the states lies in shells that aren't named, such as most elements' outer s, or in no orbital, as between the atoms. Most metals' empty p shells aren't projected on, so their neighbours' counts and shares take in part of that weight.", "The d shell of Sc is wide enough to take in part of the neighbours' states, so its weight in the filled states and at the Fermi level can be too high."], "values": {"filled_shells": {"Sc 3d": {"electrons_per_atom": 1.9, "centre_eV": -3.47, "lower_mark_eV": null, "upper_mark_eV": -0.3}, "Si 3p": {"electrons_per_atom": 3.4, "centre_eV": -2.44, "lower_mark_eV": -4.9, "upper_mark_eV": -1.9}, "S 3p": {"electrons_per_atom": 4.8, "centre_eV": -5.41, "lower_mark_eV": -6.7, "upper_mark_eV": -4.3}}, "states_at_the_fermi_level_per_eV_per_atom": 0.42, "mean_states_per_eV_per_atom_in_ranges_from_the_fermi_level": {"−1.5 to 0 eV": 0.22, "−0.3 to 0 eV": 0.39, "0 to 0.3 eV": 0.45, "0 to 1.5 eV": 0.82}, "shares_at_the_fermi_level_percent": {"Sc 3d": 86, "S 3p": 6, "Si 3p": 2, "the rest": 7}, "states_at_the_fermi_level_per_eV_per_atom_of_its_element": {"Sc 3d": 0.72, "Si 3p": 0.085, "S 3p": 0.058}}, "structure": {"cell": {"a": 6.442, "b": 11.165, "c": 6.446, "beta": 109.47}, "sites": [["Sc", "4i", 0.2467, 0, 0.7549], ["Sc", "8j", 0.2464, 0.1638, 0.247], ["Si", "2a", 0, 0, 0], ["S", "2d", 0, 0.5, 0.5], ["S", "4g", 0, 0.3332, 0], ["S", "4h", 0, 0.1681, 0.5]], "relaxed_in": "r²SCAN", "starting_structure": "a calculated one from the Alexandria database"}, "ground_state": {"method": "r²SCAN", "program": "our DFT code", "energy_above_hull_meV_per_atom": 3, "magnetic_order": "none"}, "notes_on_the_results": {"notes": ["Part of Sc 3d lies far down, among the s bands, which pull its lower mark down to −9.1 eV, so that isn't given as a value.", "Within 1.5 eV of the Fermi level the density of states, per eV and atom and averaged over about 0.1 eV, is highest (1.38) at the upper end of that range. Within 1.5 eV of the Fermi level it is lowest (0.059) at the lower end of that range."]}, "run_times": {"this_property": ["Our DFT code, r²SCAN single point with density of states (12 atoms, 294 k-points, 1,584-point k-mesh for the density of states): 28 s on 16 vCPUs (AMD EPYC)."]}}